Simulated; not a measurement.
{"formula": "Sr2CuGaO3S", "space_group": "P4/nmm", "property": "band gap under pressure", "method": {"name": "r²SCAN, from cells of slightly less and more volume with the shape and atoms relaxed, at 0 K", "program": "dft", "known_error": "In our tests of r²SCAN on nine mostly stiff crystals without moments, the gap's dE/d ln V was on average 1.0 eV from the measured one and its dE/dP 7 meV per GPa, though a soft crystal's error per GPa can be many times that."}, "notes": ["The remaining notes are on the crystal's structure and ground state.", "r²SCAN puts Cu's and Ag's filled d levels too high, so such a compound's gap is typically 0.8 to 1.5 eV too narrow, and can close."], "structure": {"origin_choice": 2, "cell": {"a": 3.858, "c": 15.749}, "sites": [["Sr", "2c", 0.25, 0.25, 0.1843], ["Sr", "2c", 0.25, 0.25, 0.4133], ["Cu", "2a", 0.75, 0.25, 0], ["Ga", "2c", 0.25, 0.25, 0.6884], ["O", "2c", 0.25, 0.25, 0.5693], ["O", "4f", 0.75, 0.25, 0.2884], ["S", "2c", 0.25, 0.25, 0.9099]], "relaxed_in": "r²SCAN", "starting_structure": "a calculated one from the Materials Project"}, "values": {"gap_slope_with_pressure_meV_per_GPa": 89.2, "gap_slope_with_log_volume_eV": -9.15, "least_direct_gap_slope_with_log_volume_eV": -9.15, "hydrostatic_bulk_modulus_GPa": 103}, "ground_state": {"method": "r²SCAN", "program": "dft", "energy_above_hull_meV_per_atom": 15, "band_gap_eV": 1.19, "magnetic_order": "none"}, "notes_on_the_results": {"notes": ["With 2% less and more volume (steps of 0.02 in ln V), and the shape and atoms relaxed, the pressure changes by +2.14 and −1.96 GPa, which is a bulk modulus of 103 GPa. Each 1% of volume changes a by 0.27% and c by 0.46%.", "The r²SCAN gap changes by +183 meV when squeezed and by −183 meV when stretched, so dE/d ln V is −9.15 eV and dE/dP is 89.2 meV per GPa.", "The gap stays direct, so the least direct gap has nearly the same slope."]}, "run_times": {"this_property": ["r²SCAN relaxation in a fixed cell, 5 runs (16 atoms, 196 k-points): from 10 s (2 steps) to 15 s (4 steps) on 16 vCPUs (AMD EPYC), summing to 62 s.", "r²SCAN single point with band energies, 3 runs (16 atoms, 36 k-points): from 13 s (bands at 29 k-points) to 16 s (bands at 38 k-points) on 4 vCPUs (AMD EPYC), summing to 43 s.", "Together these used 19 vCPU-minutes."]}}